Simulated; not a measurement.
{"series": "Decomposition of M(tmeda)Cl2 in the gas", "what_changes": "the metal M", "about": "These values are gathered from the members' own records, and the series may have further members that aren't given here. A pair of members is compared in the methods that have both. The methods disagree on it if two put it in opposite orders, each by more than any stated margin, and it's otherwise too close to tell if one is within that margin. Signs are counted likewise. A percentage is null where the mean size is within the margin. Agreement between methods doesn't show that they're right.", "quantities": [{"quantity": "log10 of the forward rate per second of the first step of decomposition, or of a ceiling on it, at 300 °C", "methods_and_checks": ["Single points in Gaussian bases in the DFT code, on PBE0-D3(BJ) structures, for the single steps that a search with the learned potential OrbMol-v2 found likeliest. Saddles have transition-state theory's rates, and bonds that break without one a ceiling, from rejoining at every collision. The rates are for 10 Pa of the vapour in 100 Pa of N2, and are forward ones alone, so less is lost where the products rejoin. Surfaces, chains and routes of several steps aren't counted, and can be far faster. Against 5 measured rates of silanes' and aluminium alkyls' eliminations at high pressure, the rates were off by a mean factor of 18.1 in ωB97M-V, 19.8 in PBE0-D3(BJ) and 86.0 in r²SCAN-D4. As free-energy barriers, in ωB97M-V, 8 differences between them of over 0.2 eV (0.68 on average) were 29% off, and 100% had the right sign. So ωB97M-V missed our pass mark (tenfold, with differences under 50% off and 85% right in sign). No transition metal's rate was checked, nor the slowing at low pressure."], "members": [{"member": "Co(tmeda)Cl2", "note": "In ωB97M-V at 300 °C the fastest is Co(tmeda)Cl2 → CoCl2 + tmeda, which has only a ceiling. It's for single molecules, with no oligomer counted. Its own record has doubts.", "ωB97M-V": -0.8, "PBE0-D3(BJ)": -0.5, "r²SCAN-D4": -0.4, "ωB97M(2)": -1.9, "CCSD(T)": -3.5}, {"member": "Ni(tmeda)Cl2", "note": "In ωB97M-V at 300 °C the fastest is Ni(tmeda)Cl2 → NiCl2 + tmeda, which has only a ceiling. It's for single molecules, with no oligomer counted. Its own record has doubts.", "ωB97M-V": -2.2, "PBE0-D3(BJ)": -1.5, "r²SCAN-D4": -1.4, "ωB97M(2)": -3.0, "CCSD(T)": -4.5}], "agreement": {"margin": 0.5, "all methods": {"on_each_member's_sign": {"agree": 1, "disagree": 0, "too_close_to_tell": 1}, "on_each_pair's_order": {"agree": 1, "disagree": 0}}, "PBE0-D3(BJ) against ωB97M-V": {"on_each_member's_sign": {"agree": 1, "disagree": 0, "too_close_to_tell": 1}, "on_each_pair's_order": {"agree": 1, "disagree": 0}, "mean_difference": 0.5, "mean_absolute_difference_as_percent_of_the_mean_size": 33.3, "mean_absolute_difference_in_changes_between_members_as_percent_of_their_mean_size": 28.6}, "r²SCAN-D4 against ωB97M-V": {"on_each_member's_sign": {"agree": 1, "disagree": 0, "too_close_to_tell": 1}, "on_each_pair's_order": {"agree": 1, "disagree": 0}, "mean_difference": 0.6, "mean_absolute_difference_as_percent_of_the_mean_size": 40.0, "mean_absolute_difference_in_changes_between_members_as_percent_of_their_mean_size": 28.6}, "ωB97M(2) against ωB97M-V": {"on_each_member's_sign": {"agree": 2, "disagree": 0}, "on_each_pair's_order": {"agree": 1, "disagree": 0}, "mean_difference": -0.95, "mean_absolute_difference_as_percent_of_the_mean_size": 63.3, "mean_absolute_difference_in_changes_between_members_as_percent_of_their_mean_size": 21.4}, "CCSD(T) against ωB97M-V": {"on_each_member's_sign": {"agree": 2, "disagree": 0}, "on_each_pair's_order": {"agree": 1, "disagree": 0}, "mean_difference": -2.5, "mean_absolute_difference_as_percent_of_the_mean_size": 166.7, "mean_absolute_difference_in_changes_between_members_as_percent_of_their_mean_size": 28.6}}}]}